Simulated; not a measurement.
{"formula": "CdZnSe2", "space_group": "P3m1", "property": "refractive index and optical absorption", "method": {"name": "r²SCAN+rVV10 by independent particles, moved to HSE06's gap, without excitons, local fields, phonons or spin–orbit coupling", "program": "dft", "known_error": "In our tests on 54 crystals with direct gaps over 1.2 eV, it missed the refractive index measured below the gap by 3% on average, while Abbe numbers were about a quarter too high, and absorption near the edge was often only half the measured."}, "notes": ["The onsets share the error of HSE06's gap. In our tests on 150 semiconductors to which it gave 1 to 4 eV, HSE06 missed the measured gap by 0.3 eV on average, and was up to about 1 eV too narrow in ionic ones.", "The remaining notes are on the crystal's structure and ground state.", "The gap in r²SCAN+rVV10 is typically 20 to 30% too narrow, by our tests."], "caution": "Some of these results are doubtful; see the notes after them.", "structure": {"cell": {"a": 4.13, "c": 6.857}, "sites": [["Cd", "1a", 0, 0, 0], ["Zn", "1b", "1/3", "2/3", 0.492], ["Se", "1a", 0, 0, 0.3836], ["Se", "1b", "1/3", "2/3", 0.8476]], "relaxed_in": "r²SCAN+rVV10", "starting_structure": "a calculated one from the Open Quantum Materials Database"}, "values": {"refractive_index_at_long_wavelengths": 2.47, "electronic_permittivity": 6.12, "refractive_index_at_589_nm": 2.72, "refractive_index_at_589_nm_by_polarisation": {"across c": 2.67, "along c": 2.82}, "birefringence_at_long_wavelengths": 0.045, "birefringence_at_589_nm": 0.158, "abbe_number": null, "onset_of_direct_absorption_at_1_per_μm_eV": 1.82, "onset_above_band_gap_eV": 0.06, "onset_of_direct_absorption_at_10_per_μm_eV": 3.42, "direct_absorption_at_589_nm_per_μm": 3.2, "efficiency_of_an_ideal_solar_cell_0.5_μm_thick_by_direct_absorption_percent": 25.1}, "ground_state": {"method": "r²SCAN+rVV10", "program": "dft", "energy_above_hull_meV_per_atom": 29, "magnetic_order": "none"}, "notes_on_the_results": {"notes": ["Every transition is moved up by 0.54 eV, which makes the least direct gap 1.76 eV, as in HSE06. That is also its band gap.", "The transition across r²SCAN+rVV10's least direct gap, at Γ, is allowed: its Kane energy 2|p|²/m is 5.59 eV, as a mean over polarisations (8.4 across c and 0.00 along c). That is summed over the 2 transitions within about 0.03 eV of the lowest.", "Some polarisation reaches 1 per μm at 1.79 eV, and at 2.04 eV all of them do, a spread of 0.26 eV. By axis, it is first reached at 1.79 eV across c and 2.04 eV along c.", "Up to 9 eV, the mean ε₂, smoothed, has peaks of 9.7 at 5.4 eV, 8.8 at 6.5 eV and 8.2 at 7.2 eV.", "Light of 589 nm lies above the direct gap, so the index there is the real part of a complex one, which we haven't tested and which can change fast with the wavelength. The mean index rises by 0.0041 from 656 to 486 nm, for an Abbe number of 421.8, which doesn't count, since the crystal absorbs at or near those wavelengths.", "Sunlight (AM1.5G) offers 20.8 mA/cm² above the band gap of 1.76 eV, of which a film 500 nm thick on a mirror, with no reflection at its front, absorbs 18.7. With only the radiative loss of a perfect absorber with that gap, a film's efficiency would be 25.1%.", "Spin–orbit coupling, which is left out, narrows the least direct gap by 0.14 eV, and may move the onsets by as much.", "The remaining notes are on the crystal's structure and ground state.", "Another structure of this formula, one built by analogy in space group I-42d, lies 25 meV per atom below the crystal."]}, "run_times": {"this_property": ["HSE06 single point (4 atoms, 196 k-points): 15 s on 16 vCPUs (AMD EPYC).", "r²SCAN+rVV10 single point with independent-particle optics, 2 runs (4 atoms, 196 k-points): 8 s (1 k-point for the optics, 7 empty bands) and 2.2 min (20 empty bands) on 4 vCPUs (AMD EPYC).", "Together these used 13 vCPU-minutes."]}}